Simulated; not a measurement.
{"formula": "TmMnO3", "space_group": "P6_3cm", "property": "magnetic ground state among collinear orders", "method": {"name": "r²SCAN+U (U = 1.7 eV on Mn)", "program": "our DFT code", "known_error": "On oxides and halides with a U in our tests, it told rightly whether a magnet has a net moment or is an antiferromagnet in 158 of 184, missed measured ordered moments by 0.3 μB on average, and gave an order to 10 of 11 that really have none. Its competing phases and elements may have used any of our builds. Put on one zero, their energies agreed within 0.13 meV per atom in nine of ten, but about one magnetic run in fifty ended in another state."}, "notes": ["The moments are spins alone, and a site's is that within a sphere whose radius is about 0.4 of its atom's shortest bond.", "Tm is calculated as trivalent, with its 4f electrons held in the core, so their moment and levels are left out. Its PAW file is pslibrary's, regenerated with an added f projector that was set by agreement with VASP.", "Tm's empty 4f level may really lie below the conduction band, and narrow the gap.", "In our tests on oxides, the gap in r²SCAN with a U missed measured ones by 0.5 eV on average, and was about as often too wide as too narrow."], "caution": "Some of these results are doubtful; see the notes after them.", "structure": {"cell": {"a": 6.046, "c": 11.359}, "sites": [["Tm", "2a", 0, 0, 0], ["Tm", "4b", "1/3", "2/3", 0.0454], ["Mn", "6c", 0.3335, 0, 0.2758], ["O", "2a", 0, 0, 0.3014], ["O", "4b", "1/3", "2/3", 0.254], ["O", "6c", 0.3048, 0, 0.1111], ["O", "6c", 0.3614, 0, 0.4401]], "relaxed_in": "r²SCAN+U (U = 1.7 eV on Mn)", "starting_structure": "a calculated one from the Materials Project"}, "values": {"magnetic_order_without_4f_moments": "ferrimagnetic", "kind_of_order_is_decided_in_this_method": false, "net_moment_without_4f_moments_μB_per_formula_unit": 1.33, "magnetisation_without_4f_moments_T": 0.26, "site_moments_without_4f_moments_μB": {"Mn": [3.26, -3.21]}, "list_of_orders": [{"order": "the ground state's order (spins opposed in 2/3 of the Mn–Mn pairs at 3.50 Å, 4/9 at 6.02 Å and none at 6.07 Å)", "energy_meV_per_magnetic_atom": -26}, {"order": "spins opposed in 2/3 of the Mn–Mn pairs at 3.50 Å, 5/9 at 6.02 Å and none at 6.07 Å", "energy_meV_per_magnetic_atom": -26}, {"order": "spins opposed in 2/3 of the Mn–Mn pairs at 3.50 Å, 1/3 at 6.02 Å and 2/3 at 6.07 Å", "energy_meV_per_magnetic_atom": -25}, {"order": "spins opposed in 2/3 of the Mn–Mn pairs at 3.50 Å, 2/3 at 6.02 Å and 2/3 at 6.07 Å", "energy_meV_per_magnetic_atom": -25}, {"order": "parallel spins", "energy_meV_per_magnetic_atom": 0}]}, "measured": ["The measured magnetic order of its Mn atoms is antiferromagnetic, with neighbouring spins about 120° apart, at low temperature (quoted by Massa et al., Journal of Physics: Condensed Matter, 2014).", "A real order can be non-collinear, or repeat over a longer distance than any of the few arrangements that are calculated."], "ground_state": {"method": "r²SCAN+U", "program": "our DFT code", "energy_above_hull_meV_per_atom": 0}, "notes_on_the_results": {"notes": ["By their coarse meshes of k-points, the list's energies can be several meV off.", "The magnetic order is undecided, since the lowest states are too close to rank with confidence. One of them has opposed spins and no net moment, and the values are for another. Spins are opposed in 2/3 of the Mn–Mn pairs at 3.49 Å.", "This is the lowest state found from 14 collinear starts. The list's distances and energies, per Mn, are from rougher runs with fewer k-points, on the structure relaxed from parallel spins. With the two compared states relaxed and with the full k-points, this state lies 28 meV per Mn below parallel spins. The gap depends on the order: in r²SCAN+U and on the same k-points, another state, with opposed spins and no net moment, has a gap that is 0.05 eV wider. The list leaves out further states, from −14.7 up. In the list, the state at 0 is a metal.", "The electrons with a U may settle in several states, and this is the lowest that a search found in this cell."]}}